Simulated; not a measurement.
{"formula": "C7H6Cl2N2S", "space_group": "P-1", "property": "effective masses", "method": {"name": "r²SCAN+rVV10 without spin–orbit coupling or phonons, as the bare bands' conductivity masses, averaged over each edge's carriers at 300 K", "program": "The DFT code and BoltzTraP2 26.3.1"}, "notes": ["A carrier's mass is the harmonic mean over directions.", "The distance to the next band is the least at one k-point, among the states within 0.1 eV of the edge.", "Coordinates of k are in the reciprocal axes of the conventional cell.", "The remaining notes are on the crystal's structure and ground state.", "In a crystal of molecules, the gap in r²SCAN+rVV10 was typically 35 to 45% narrower than by G₀W₀ in our tests."], "caution": "Some of these results are doubtful; see the notes after them.", "values": {"electron_mass_mₑ": 4.3, "electron_masses_by_direction_mₑ": {"at 21° from a": 2.3, "at 16° from [110]": 5.0, "at 11° from the normal to the ab plane": 19}, "electron_density_of_states_mass_mₑ": 5.5, "effective_density_of_conduction_states_at_300_K_per_cm3": 3.3e+20, "conduction_bottom_at": "near k = (0.43, −0.2, 0.2)", "distance_to_the_next_conduction_band_eV": 0.13, "hole_mass_mₑ": 5.2, "hole_masses_by_direction_mₑ": {"at 13° from [01−1]": 3.0, "at 15° from [111]": 5.6, "at 29° from [1−10]": 16}, "hole_density_of_states_mass_mₑ": 6.9, "effective_density_of_valence_states_at_300_K_per_cm3": 4.5e+20, "valence_top_at": "near k = (0.08, 0.39, −0.01)", "distance_to_the_next_valence_band_eV": 0.05}, "structure": {"cell": {"a": 5.628, "b": 8.439, "c": 9.503, "alpha": 106.07, "beta": 97.28, "gamma": 92.86}, "sites": [["C", "2i", 0.048, 0.4341, 0.259], ["C", "2i", 0.1051, 0.8037, 0.0101], ["C", "2i", 0.1053, 0.2994, 0.0087], ["C", "2i", 0.1601, 0.6701, 0.7592], ["C", "2i", 0.1798, 0.4189, 0.1431], ["C", "2i", 0.2381, 0.7882, 0.8943], ["C", "2i", 0.3665, 0.7704, 0.5834], ["H", "2i", 0.1066, 0.5272, 0.3634], ["H", "2i", 0.1281, 0.9268, 0.6787], ["H", "2i", 0.3171, 1.0065, 0.5783], ["H", "2i", 0.3417, 0.4998, 0.1564], ["H", "2i", 0.3603, 0.5361, 0.6019], ["H", "2i", 0.4033, 0.8665, 0.9095], ["N", "2i", 0.2584, 0.9097, 0.6133], ["N", "2i", 0.3004, 0.6505, 0.643], ["S", "2i", 0.4173, 0.2593, 0.5294], ["Cl", "2i", 0.2074, 0.9491, 0.1776], ["Cl", "2i", 0.2747, 0.2796, 0.8668]], "relaxed_in": "r²SCAN+rVV10", "starting_structure": "a measured one from the Crystallography Open Database"}, "ground_state": {"method": "r²SCAN+rVV10", "program": "dft", "energy_above_hull_meV_per_atom": 264, "magnetic_order": "none"}, "notes_on_the_results": {"notes": ["HSE06 puts the valence top at zone-boundary point k = (0, 0.5, 0), so the holes' masses may differ from these.", "The remaining notes are on the crystal's structure and ground state.", "Its volume ends 6% smaller than in the measured structure from which it began. The calculation leaves out thermal and zero-point expansion."], "on_the_method": {"known_error": "We have no test on crystals of molecules or on bands as narrow as its electrons' and holes', whose masses depend strongly on the functional, and whose real carriers often hop as small polarons."}}, "run_times": {"this_property": ["r²SCAN+rVV10 single point with band energies, 6 runs (36 atoms, 24 k-points): from 7 s (bands at 2 k-points) to 32 s (bands at 320 k-points) on 16 vCPUs (AMD EPYC), summing to 1.9 min.", "BoltzTraP2, band interpolation and Boltzmann transport (36 atoms, 8 bands, 343 irreducible k-points): 5 s on 4 vCPUs (Intel Xeon).", "Together these used 30 vCPU-minutes."]}}